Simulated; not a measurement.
{"formula": "Mg4RhPtGe2", "space_group": "P-6m2", "property": "optical response and colour of a metal", "method": {"name": "r²SCAN", "program": "dft", "known_error": "In our tests on 21 metals, its reflectance near 633 nm missed the measured one by 4 percentage points in the median, but by 19 to 28 in copper, TiN and AuAl₂, and in an earlier test by 38 in VN."}, "notes": ["The spectrum is that of independent particles, without local fields or spin–orbit coupling. The free electrons' damping isn't calculated, but taken as 0.1 eV. The transitions between bands are smeared by 0.1 eV, and their lifetimes, which would smooth peaks and dips, are left out.", "A reflectance is a flat surface's at normal incidence, and the colour is that of its mirror reflection in daylight. They and ε are means over polarisations. The film is free-standing and has that mean ε, and the sunlight is AM1.5G. The sphere is far smaller than the wavelength, and a value for a range is a mean over photon energy.", "The lowest plasmon is taken as the first energy at which ε₁ rises through zero with an ε₂ under 2, or under 5 if that zero is sharp. The strongest peak of energy loss can lie far higher. Over 8 eV ε₁ often grazes zero, so the plasmon can be many eV wide, and another zero could have counted. Its energy hasn't been tested against measurement."], "values": {"unscreened_plasma_energy_of_free_electrons_eV": 4.57, "least_unscreened_plasma_energy_over_polarisations_eV": 0.9, "polarisation_of_plasmon_and_onset": "across c", "lowest_plasmon_eV": 15.31, "interband_onset_eV": null, "reflectance_percent": {"450 nm": 48, "550 nm": 51, "633 nm": 52, "650 nm": 51}, "permittivity_at_633_nm": {"ε1": 3.4, "ε2": 18}, "interband_ε2": {"0.5 eV": 14, "0.75 eV": 21, "1 eV": 19, "1.25 eV": 17, "1.5 eV": 13, "2 eV": 18, "3 eV": 10, "5 eV": 8.4}, "colour_CIELAB": {"L*": 77, "a*": 0, "b*": 3, "C*": 3}, "sunlight_absorbed_by_an_opaque_piece_percent": 47, "daylight_through_a_10_nm_film_percent": 30, "width_of_hyperbolic_range_eV": 0.37, "absorption_of_a_small_sphere_in_water_um2_per_um3": {"400 to 700 nm": 17, "700 to 1350 nm": 5.1}, "mean_interband_ε2_from_800_to_2500_nm": 18}, "structure": {"cell": {"a": 4.321, "c": 8.624}, "sites": [["Mg", "2g", 0, 0, 0.3303], ["Mg", "2h", "1/3", "2/3", 0.1629], ["Rh", "1a", 0, 0, 0], ["Pt", "1d", "1/3", "2/3", 0.5], ["Ge", "1e", "2/3", "1/3", 0], ["Ge", "1f", "2/3", "1/3", 0.5]], "relaxed_in": "r²SCAN", "starting_structure": "a calculated one from the Open Quantum Materials Database"}, "ground_state": {"method": "r²SCAN", "program": "dft", "energy_above_hull_meV_per_atom": 12, "magnetic_order": "none"}, "notes_on_the_results": {"notes": ["The free electrons' plasma energy is 4.57 eV (5.6 across c and 0.9 along c). The plasmon is given for light polarised across c, where the crystal conducts best. That polarisation's ε₁ first rises through zero at 1.67 eV, but with an ε₂ of 17 that is too damped to count as a plasmon. The lowest zero that is sharp, or has little loss, is the plasmon at 15.31 eV.", "Up to 8 eV, the mean ε₂ of the transitions between bands has local peaks of 22 at 0.8 eV, 18 at 2.0 eV and 12 at 3.9 eV. For light polarised across c, the ε₂ of the transitions between bands is already over 1 at 0.3 eV, the lowest energy that is looked at, so no onset is given. A clear window, in which it stays under 1 just above the plasmon, is looked for only where the plasmon lies under 5 eV.", "At 633 nm, by axis, ε is −1.9 + 21i across c and 14 + 14i along c. Depending on the polarisation, it reflects 56% across c and 43% along c, a contrast of 13 points.", "Between 0.5 and 5 eV, a small sphere of it in water absorbs with its most prominent peak at 3.12 eV, where its cross-section for each volume is 31 μm² per μm³ and ε is −1.1 + 8.5i for the polarisation that absorbs most. By 5 eV that cross-section has risen further, to 55. The sphere's plasmon needs ε₁ near −3.5 and a small ε₂.", "From 0.3 eV, the lowest energy that is looked at, to 0.67 eV the crystal is hyperbolic: ε₁ is negative for one polarisation and positive for another, and in both larger in size than ε₂. The loss matters least at 0.37 eV, where ε is −175 + 70i across c and 11 + 3.3i along c. Its upper end is set by the negative ε₁, and just beyond it ε is −35 + 36i across c."]}, "run_times": {"this_property": ["r²SCAN single point with independent-particle optics (8 atoms, 500 k-points, 52 empty bands): 15 min on 4 vCPUs (AMD EPYC)."]}}